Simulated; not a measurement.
{"formula": "V6MoRh5", "space_group": "P2/m", "property": "orbital make-up of the electronic states", "method": {"name": "r²SCAN, with Löwdin's projections of the states", "program": "our DFT code", "known_error": "In our tests on 61 crystals, our DFT code and VASP agreed within 0.05 eV on a centre and 1 point on a share nine times in ten, but another choice of orbitals often changes a share by 10 to 60% of itself, and typically moves a centre by 0.1 eV, or by 0.3 for an early metal's d and 0.7 for a metal's p."}, "notes": ["Our DFT code projects the states on free atoms' orbitals, made orthogonal by Löwdin's method, and our own script averages over energy, so counts and shares are approximate.", "A shell's centre is the mean energy of the middle 80% of its filled states, over all its element's atoms, and its marks are the means around their 10% and 90% points. Its count includes its share of the bonds, so a formally empty shell has one too.", "Energies are from the Fermi level, and states are counted down to −12 eV, or −17 for V 3d and Mo 4d. A shell may have gaps between its marks, so its centre is a mean and needn't be a level. Weight in a distant band can pull a mark far out, and the centre too.", "Densities of states are of both spins, and are converged to about 5%, except beside narrow peaks and in dips. Those at the Fermi level are averaged over about 0.1 eV, so beside a steep edge they take in its tail.", "The rest of the states lies in shells that aren't named, such as most elements' outer s, or in no orbital, as between the atoms. Most metals' empty p shells aren't projected on, so their neighbours' counts and shares take in part of that weight."], "caution": "The crystal's structure or ground state is in some doubt; see the notes after the results.", "structure": {"cell": {"a": 4.403, "b": 5.748, "c": 6.664, "beta": 102.99}, "sites": [["V", "2i", 0, 0.2458, 0], ["V", "4o", 0.3775, 0.2505, 0.6469], ["Mo", "1d", 0.5, 0, 0], ["Rh", "1e", 0.5, 0.5, 0], ["Rh", "2m", 0.1072, 0, 0.3203], ["Rh", "2n", 0.1061, 0.5, 0.3148]], "relaxed_in": "r²SCAN", "starting_structure": "a calculated one from the Alexandria database"}, "values": {"filled_shells": {"V 3d": {"electrons_per_atom": 3.8, "centre_eV": -2.22, "lower_mark_eV": -4.8, "upper_mark_eV": -0.4}, "Mo 4d": {"electrons_per_atom": 5.4, "centre_eV": -2.37, "lower_mark_eV": -4.7, "upper_mark_eV": -0.7}, "Rh 4d": {"electrons_per_atom": 8.2, "centre_eV": -3.63, "lower_mark_eV": -5.1, "upper_mark_eV": -1.6}}, "states_at_the_fermi_level_per_eV_per_atom": 0.74, "mean_states_per_eV_per_atom_in_ranges_from_the_fermi_level": {"−1.5 to 0 eV": 0.93, "−0.3 to 0 eV": 0.66, "0 to 0.3 eV": 0.89, "0 to 1.5 eV": 1.41}, "shares_at_the_fermi_level_percent": {"V 3d": 64, "Rh 4d": 23, "Mo 4d": 4, "the rest": 9}, "states_at_the_fermi_level_per_eV_per_atom_of_its_element": {"V 3d": 0.94, "Mo 4d": 0.36, "Rh 4d": 0.41}}, "ground_state": {"method": "r²SCAN", "program": "our DFT code", "energy_above_hull_meV_per_atom": 77, "magnetic_order": "antiferromagnetic", "kind_of_order_is_decided_in_this_method": false}, "notes_on_the_results": {"notes": ["Within 1.5 eV of the Fermi level the density of states, per eV and atom and averaged over about 0.1 eV, is highest (1.76) at +0.55 eV. Within 1.5 eV of the Fermi level it is lowest (0.63) at −0.20 eV.", "The remaining notes are on the crystal's structure and ground state.", "The magnetic order is undecided, since the lowest states are too close to rank with confidence. DFT often gives a metal weak moments that the real one lacks, so this one's may not be real."]}, "run_times": {"this_property": ["Our DFT code, r²SCAN single point with density of states (24 atoms, 128 k-points, 960-point k-mesh for the density of states, spin-polarised): 9.6 min on 16 vCPUs (Intel Xeon)."]}}